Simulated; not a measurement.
{"formula": "RbCl", "space_group": "Fm-3m", "property": "sound speeds, the Debye temperature, and rough estimates of the thermal conductivity", "method": {"name": "Christoffel's equation for sound, starting from the crystal as relaxed in LAK", "program": "VASP 6.6.1", "run_in": "LAK", "by_quantity": ["Debye temperature, longitudinal speed of sound, transverse speed of sound: LAK, from the elastic constants"], "in_general": "The elastic constants, from strained cells in the ground state's own method, give the speeds and the Debye temperature. Cahill's model gives the conductivity of a glass, and Slack's formula a rough one for the crystal, with no scattering calculated and the anharmonicity guessed from Poisson's ratio. In our test on 51 measured crystals, with r²SCAN's elastic constants, Slack's was typically off by a factor of 2.6, either way. The ground state's own program gives the stresses. Our own scripts fit the elastic constants to them, and apply the published formulas."}, "values": {"longitudinal_sound_speed_of_a_polycrystal_in_km/s": 3.42, "shear_sound_speed_of_a_polycrystal_in_km/s": 1.82, "Debye_mean_of_the_sound_speeds_in_km/s": 1.9, "highest_sound_speed_in_any_direction_in_km/s": 4.23, "lowest_sound_speed_in_any_direction_in_km/s": 1.3, "acoustic_impedance_of_a_polycrystal_in_MRayl": 9.8, "Debye_temperature_from_the_elastic_constants_in_K": 173, "least_lattice_thermal_conductivity_at_300_K_by_Cahill's_model_in_W/(m_K)": 0.36, "lattice_thermal_conductivity_at_300_K_by_Slack's_formula_in_W/(m_K)": 2.1}, "structure": {"cell": {"a": 6.546}, "sites": [["Rb", "4a", 0, 0, 0], ["Cl", "4b", 0.5, 0.5, 0.5]], "relaxed_in": "LAK", "starting_structure": "a measured one from the Crystallography Open Database"}, "notes_on_the_results": {"notes": ["Sound, from the elastic constants by VASP's LAK: in a polycrystal 3.42 km/s lengthwise and 1.82 in shear, from a bulk modulus of 20.8 GPa, a shear modulus of 9.5 GPa and a density of 2.86 g/cm³. Its acoustic impedance is 9.8 MRayl.", "The three waves' speeds in km/s are 4.23, 1.30 and 1.30 along a. Over all directions they range from 1.30 to 4.23.", "Debye temperature: 173 K, from a mean speed of 1.90 km/s, which is over the single crystal's directions and weights the slowest waves most.", "Cahill's model gives 0.36 W/(m K) at 300 K for the conductivity that its lattice would have as a glass, which is roughly the least that it could have.", "Slack's formula gives 2.1 W/(m K) at 300 K, for 2 atoms in the primitive cell and a Grüneisen parameter of 1.78, which is only guessed from Poisson's ratio, 0.30. No scattering of phonons was calculated."]}, "run_times": {"this_calculation": ["The learned potential PET-OMat, finite-difference Hessian to precondition DFT's relaxation, 2 runs (2 atoms): 1 s each on 4 vCPUs (AMD EPYC).", "VASP, LAK relaxation in a fixed cell for the elastic constants, 2 runs (2 atoms, 7×7×7 k-mesh, 1 step): 83 s each on 4 vCPUs (AMD EPYC).", "Together these used 11 vCPU-minutes."]}}